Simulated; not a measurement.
{"formula": "Li4GeO4", "space_group": "Cmcm", "property": "Raman spectrum", "method": {"name": "harmonic modes at Γ, from force constants, Born charges and Raman tensors by perturbation theory in r²SCAN, with Placzek's formula for a powder's areas at 532 nm and 300 K, off resonance", "program": "The DFT code, with our own scripts for the modes, their symmetries and their areas", "known_error": "In our tests on 40 insulators, half of 110 measured Raman lines were met within 1.4%, and nine in ten within 7%; the line of largest area was the one that is measured strongest in 8 of 10 crystals (whose spectra we took from memory), and no efficiency was set against a measured one."}, "notes": ["Strongest means of largest area. Widths aren't calculated, and a narrow line may stand taller.", "Only a few kinds of bond are examined in naming a mode's motion, so it may also stretch others.", "The remaining notes are on the crystal's structure and ground state.", "The gap in r²SCAN is typically 20 to 30% too narrow, by our tests."], "caution": "The crystal's structure or ground state is in some doubt; see the notes after the results.", "values": {"lines_allowed_by_symmetry": 27, "strongest_line_cm-1": 759, "strongest_line_percent_of_area": 54, "strongest_line_efficiency_1e-9_per_cm_per_sr": 77, "total_efficiency_1e-9_per_cm_per_sr": 140, "lines": [{"frequency_cm-1": 112, "symmetry": "B1g", "area_percent_of_strongest": "<1", "kinetic_energy_and_motion": "O 77%, Li 22%; turns GeO₄ groups"}, {"frequency_cm-1": 137, "symmetry": "B3g", "area_percent_of_strongest": 1, "kinetic_energy_and_motion": "Ge 60%, O 32%; shifts GeO₄ groups"}, {"frequency_cm-1": 177, "symmetry": "Ag", "area_percent_of_strongest": 4, "kinetic_energy_and_motion": "Ge 73%, O 25%; shifts GeO₄ groups"}, {"frequency_cm-1": 188, "symmetry": "B1g", "area_percent_of_strongest": "<1", "kinetic_energy_and_motion": "Ge 70%, O 23%; shifts GeO₄ groups"}, {"frequency_cm-1": 206, "symmetry": "B2g", "area_percent_of_strongest": 3, "kinetic_energy_and_motion": "O 79%, Li 21%; turns GeO₄ groups"}, {"frequency_cm-1": 274, "symmetry": "B1g", "area_percent_of_strongest": "<1", "kinetic_energy_and_motion": "Li 78%, O 22%"}, {"frequency_cm-1": 285, "symmetry": "B2g", "area_percent_of_strongest": "<1", "kinetic_energy_and_motion": "Li 92%"}, {"frequency_cm-1": 299, "symmetry": "Ag", "area_percent_of_strongest": 7, "kinetic_energy_and_motion": "O 79%, Li 19%; bends GeO₄ groups"}, {"frequency_cm-1": 301, "symmetry": "B3g", "area_percent_of_strongest": "<1", "kinetic_energy_and_motion": "O 71%, Li 16%; turns GeO₄ groups"}, {"frequency_cm-1": 369, "symmetry": "B2g", "area_percent_of_strongest": 5, "kinetic_energy_and_motion": "O 81%, Li 19%; bends GeO₄ groups"}, {"frequency_cm-1": 379, "symmetry": "B3g", "area_percent_of_strongest": "<1", "kinetic_energy_and_motion": "O 58%, Li 39%"}, {"frequency_cm-1": 390, "symmetry": "B1g", "area_percent_of_strongest": "<1", "kinetic_energy_and_motion": "Li 79%, O 20%"}, {"frequency_cm-1": 407, "symmetry": "Ag", "area_percent_of_strongest": 2, "kinetic_energy_and_motion": "O 54%, Li 43%"}, {"frequency_cm-1": 448, "symmetry": "B1g", "area_percent_of_strongest": "<1", "kinetic_energy_and_motion": "Li 55%, O 41%"}, {"frequency_cm-1": 453, "symmetry": "Ag", "area_percent_of_strongest": 2, "kinetic_energy_and_motion": "Li 51%, O 47%"}, {"frequency_cm-1": 496, "symmetry": "B2g", "area_percent_of_strongest": "<1", "kinetic_energy_and_motion": "Li 82%, O 18%"}, {"frequency_cm-1": 503, "symmetry": "B3g", "area_percent_of_strongest": 1, "kinetic_energy_and_motion": "Li 87%"}, {"frequency_cm-1": 503, "symmetry": "Ag", "area_percent_of_strongest": 10, "kinetic_energy_and_motion": "Li 87%"}, {"frequency_cm-1": 507, "symmetry": "B1g", "area_percent_of_strongest": 1, "kinetic_energy_and_motion": "Li 64%, O 31%"}, {"frequency_cm-1": 547, "symmetry": "B2g", "area_percent_of_strongest": 2, "kinetic_energy_and_motion": "Li 85%"}, {"frequency_cm-1": 575, "symmetry": "B3g", "area_percent_of_strongest": "<1", "kinetic_energy_and_motion": "Li 50%, O 47%"}, {"frequency_cm-1": 577, "symmetry": "Ag", "area_percent_of_strongest": 1, "kinetic_energy_and_motion": "Li 94%"}, {"frequency_cm-1": 586, "symmetry": "B1g", "area_percent_of_strongest": "<1", "kinetic_energy_and_motion": "Li 94%"}, {"frequency_cm-1": 691, "symmetry": "Ag", "area_percent_of_strongest": 16, "kinetic_energy_and_motion": "O 85%; stretches Ge–O antisymmetrically"}, {"frequency_cm-1": 714, "symmetry": "B3g", "area_percent_of_strongest": 11, "kinetic_energy_and_motion": "O 80%, Ge 19%; stretches Ge–O antisymmetrically"}, {"frequency_cm-1": 728, "symmetry": "B1g", "area_percent_of_strongest": 15, "kinetic_energy_and_motion": "O 83%, Ge 16%; stretches Ge–O antisymmetrically"}, {"frequency_cm-1": 759, "symmetry": "Ag", "area_percent_of_strongest": 100, "kinetic_energy_and_motion": "O 97%; stretches Ge–O symmetrically"}], "optical_modes_by_where_symmetry_allows_them": {"Raman": "8Ag + 8B1g + 5B2g + 6B3g", "infrared": "6B1u + 8B2u + 6B3u", "neither Raman nor infrared": "4Au"}, "mean_electronic_permittivity": 2.8}, "structure": {"cell": {"a": 7.754, "b": 7.307, "c": 6.038}, "sites": [["Li", "8e", 0.1612, 0, 0], ["Li", "8g", 0.1474, 0.2721, 0.25], ["Ge", "4c", 0, 0.6601, 0.25], ["O", "8f", 0, 0.2042, 0.5067], ["O", "8g", 0.1951, 0.5366, 0.25]], "relaxed_in": "r²SCAN", "starting_structure": "a measured one from the Crystallography Open Database"}, "ground_state": {"method": "r²SCAN", "program": "dft", "energy_above_hull_meV_per_atom": 0, "magnetic_order": "none"}, "notes_on_the_results": {"notes": ["In the vibration at 759 cm⁻¹, with the largest move of an atom taken as 0.1 Å, the first-order changes of length include +0.09 to +0.10 Å for Ge–O (1.76 to 1.77 Å long) and −0.07 to 0.00 Å for Li–O (1.90 to 2.11 Å long, and changing most at 1.90).", "For the three strongest lines, the sites with at least 15% of the kinetic energy are: O1 (53%) and O2 (44%) in the Ag line at 759 cm⁻¹; O2 (47%) and O1 (38%) in the Ag line at 691 cm⁻¹; O2 (82%) and Ge (16%) in the B1g line at 728 cm⁻¹. An element's sites are numbered in the structure's order.", "A separate calculation of its harmonic spectrum, by frozen waves, found no imaginary mode at its own wavevectors.", "The remaining notes are on the crystal's structure and ground state.", "Learned potentials relaxed some other structures of this formula and put them higher, and DFT didn't calculate them, so one may still be lower."]}, "run_times": {"this_property": ["r²SCAN DFPT Γ-point phonons, permittivity and Born charges with their ground state (18 atoms, 60 k-points, further k-points of its own for the field's response): 24 s on 16 vCPUs (AMD EPYC).", "r²SCAN DFPT Raman tensors and χ⁽²⁾ with their ground state (18 atoms, 3×3×3 k-mesh, 4×4×4 k-mesh for the density and further k-points of its own for the field's response): 25 s on 16 vCPUs (Intel Xeon).", "Together these used 13 vCPU-minutes."]}}